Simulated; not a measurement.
{"formula": "Nb6Mo5Cr", "space_group": "Immm", "property": "orbital make-up of the electronic states", "method": {"name": "r²SCAN, with Löwdin's projections of the states", "program": "our DFT code", "known_error": "In our tests on 61 crystals, our DFT code and VASP agreed within 0.05 eV on a centre and 1 point on a share nine times in ten, but another choice of orbitals often changes a share by 10 to 60% of itself, and typically moves a centre by 0.1 eV, or by 0.3 for an early metal's d and 0.7 for a metal's p."}, "notes": ["Our DFT code projects the states on free atoms' orbitals, made orthogonal by Löwdin's method, and our own script averages over energy, so counts and shares are approximate.", "A shell's centre is the mean energy of the middle 80% of its filled states, over all its element's atoms, and its marks are the means around their 10% and 90% points. Its count includes its share of the bonds, so a formally empty shell has one too.", "Energies are from the Fermi level, and states are counted down to −17 eV. A shell may have gaps between its marks, so its centre is a mean and needn't be a level. Weight in a distant band can pull a mark far out, and the centre too.", "Densities of states are of both spins, and are converged to about 5%, except beside narrow peaks and in dips. Those at the Fermi level are averaged over about 0.1 eV, so beside a steep edge they take in its tail.", "The rest of the states lies in shells that aren't named, such as most elements' outer s, or in no orbital, as between the atoms. Most metals' empty p shells aren't projected on, so their neighbours' counts and shares take in part of that weight.", "The remaining notes are on the crystal's structure and ground state.", "r²SCAN puts the magnetic metals Cr, Fe and Co too low in energy beside many of their compounds, so one that has been made can seem unstable, most of all where that element is among its competing phases.", "A non-collinear magnetic order, of which none was calculated, may be lower.", "r²SCAN can give a metal moments that are too large, or that the real one lacks, and can choose the wrong order."], "values": {"filled_shells": {"Nb 4d": {"electrons_per_atom": 4.2, "centre_eV": -2.18, "lower_mark_eV": -3.9, "upper_mark_eV": -0.6}, "Mo 4d": {"electrons_per_atom": 5.3, "centre_eV": -2.06, "lower_mark_eV": -3.8, "upper_mark_eV": -0.6}, "Cr 3d": {"electrons_per_atom": 4.9, "centre_eV": -2.02, "lower_mark_eV": -3.4, "upper_mark_eV": -0.6}}, "states_at_the_fermi_level_per_eV_per_atom": 0.61, "mean_states_per_eV_per_atom_in_ranges_from_the_fermi_level": {"−1.5 to 0 eV": 1.18, "−0.3 to 0 eV": 0.66, "0 to 0.3 eV": 0.57, "0 to 1.5 eV": 0.6}, "shares_at_the_fermi_level_percent": {"Nb 4d": 36, "Mo 4d": 36, "Cr 3d": 11, "the rest": 17}, "states_at_the_fermi_level_per_eV_per_atom_of_its_element": {"Nb 4d": 0.44, "Mo 4d": 0.53, "Cr 3d": 0.81}}, "structure": {"cell": {"a": 4.532, "b": 6.425, "c": 13.658}, "sites": [["Nb", "4g", 0, 0.2468, 0], ["Nb", "8l", 0, 0.2514, 0.3323], ["Mo", "2b", 0, 0.5, 0.5], ["Mo", "4i", 0, 0, 0.1672], ["Mo", "4j", 0.5, 0, 0.337], ["Cr", "2c", 0.5, 0.5, 0]], "relaxed_in": "r²SCAN", "starting_structure": "a calculated one from the Alexandria database"}, "ground_state": {"method": "r²SCAN", "program": "our DFT code", "energy_above_hull_meV_per_atom": 40, "magnetic_order": "antiferromagnetic"}, "notes_on_the_results": {"notes": ["Within 1.5 eV of the Fermi level the density of states, per eV and atom and averaged over about 0.1 eV, is highest (1.67) at −0.85 eV. It stays above half of that from −2.53 to −0.33 eV, which reaches beyond those 1.5 eV. Within 1.5 eV of the Fermi level it is lowest (0.53) at +0.35 eV."]}, "run_times": {"this_property": ["Our DFT code, r²SCAN single point with density of states (24 atoms, 8×8×8 k-mesh, 15×15×15 k-mesh for the density of states, spin-polarised): 11 min on 16 vCPUs (AMD EPYC)."]}}